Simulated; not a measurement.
{"what": "The least recoil energy that knocks O off a surface, as in sputtering and in the ion step of plasma atomic layer etching", "surface": "bare MgO(100)", "kick": "It's given to the O atom, 25° from the outward normal, towards one azimuth that was drawn at random from those with no atom straight ahead.", "series": "Other records change the material, its ending, the modifier, its coverage, the kicked atoms or the angle.", "method": "Born–Oppenheimer molecular dynamics in plane-wave PAW DFT, with r²SCAN in VASP, a cutoff of 400 eV and no dipole correction. It has Γ alone, Gaussian smearing of 0.08 eV, whose free energy it follows, and the PAW files Mg and O.", "search": "The kicked atoms are given one common velocity, and the rest start still, at 0 K. Velocity Verlet moves them on VASP's forces, with no thermostat and a time step that keeps each move under about 0.1 Å. As bonds stretch, the electrons are solved again from spin-polarised starts, and a lower state is taken. A trial near the threshold then goes back to about where that state became the lower. The energy that it still gains is added to the outward motion of the kicked atoms and their ligands. A trial ends once the leading atom has turned back, or has come clear, with whatever it carries, by 2.5 Å more than the covalent radii's sum and at least 4 Å, or by 0.8 Å less once it's over the whole slab and pulled by under 0.2 eV/Å. One that does neither in 1.6 ps or 700 steps, or that nears the slab's next image, counts as not leaving. One that is clear counts as leaving if it has energy to spare. That is its kinetic energy along the normal, less the binding that remains and the numerical drift of the total energy, of which a hot molecule, or one with atoms that weren't kicked, is charged only its rise's share. The binding comes from the slab and the fragment calculated apart, each neutral and as it stands. Kicks are tried until one that takes it off and one that doesn't lie within 6%. That assumes that a stronger kick never does less, which can fail where the atom runs into others or can take them with it. Where that seemed likely, a weaker kick was tried too.", "limits": "This is one site and one direction, and counts only the first flight. What leaves is taken to be neutral, and the electrons stay in their lowest state that was found. Their total spin is free to change, which a real flight may be too quick for, and would then cost more. There are no vibrations, which would spread the threshold, and no spin–orbit coupling, which would lower it for a heavy open-shell atom. It isn't the ion energy at which sputtering begins, since an ion passes on only part of its energy, and that has to be turned outwards.", "check_against_measurements": "Three thresholds in r²SCAN were checked against electron-beam damage. A threshold's largest part is the energy to free an atom, which was checked by 24 elements' cohesive energies, without zero-point or spin–orbit terms. In r²SCAN those are a mean of 0.36 eV (6%) off, and the differences between elements 0.51 eV (25%), of which 94% have the right sign. The three thresholds meet the marks that were set beforehand, and those differences miss theirs, of 20%. Neither check has a surface of this sort, so it's unchecked.", "slab": "Mg₄₈O₄₈, over 141 Å². The slab was cut from the bulk crystal, with 3 planes, of which the lowest is held. Its back is bare and relaxed. Its lattice is r²SCAN+rVV10's, from our DFT code. Its free atoms were relaxed in r²SCAN in VASP, to a largest force of 0.04 eV/Å.", "threshold_in_r²SCAN": {"eV": 12.5, "between_eV": [12.48, 13.17], "found": "where the spare energy vanishes, by interpolation", "the_O_leaves_just_above_it_as": "O", "ratio_to_the_frozen_removal_energy": 1.32, "note": "After a kick of 12.48 eV, O comes clear, but too slowly along the normal to get away. It then still has 0.8 eV of sideways motion, and wasn't followed further, so it might bounce off, and a kick under this threshold remove it in the end."}, "the_kicked_atoms": {"about": "In r²SCAN, before the kick. Bonds are judged by distance, up to 1.25 times the covalent radii's sum, but none is counted between a compound's cations, and only one for an H on a non-metal. Bader's charges scatter by about 0.1 e between like atoms.", "kicked_mass_Da": 16.0, "depth_of_the_O_under_the_highest_atom_Å": 0.0, "bonds_to_the_rest_Å": {"O–Mg": [2.1, 2.1, 2.1, 2.1, 2.12]}, "Bader_charges_e": {"the_kicked_O": -1.67, "mean_of_the_atoms_that_hold_it": {"Mg": 1.67}}, "the_slab's_gap_on_these_k_points_eV": 4.14}, "frozen_removal_energy": {"about": "The energy to take the kicked atoms far away with every atom frozen, theirs and the slab's, as single points on the r²SCAN structure. The slab and the free atoms are each neutral, and each the lowest that a few starting spins led to. The other methods start from r²SCAN's electronic states, and only rVV10 has long-range dispersion. Nothing relaxes, so it's more than a desorption energy.", "eV": {"r²SCAN": 9.51, "r²SCAN+rVV10": 9.58, "PBEsol": 9.54, "RPBE": 8.68, "HSE06": 9.02}, "the_methods": "agree that it costs energy", "spread_eV": 0.9, "spread_%_of_r²SCAN's": 9.5, "moments_in_r²SCAN_μB": {"free O": 2, "the slab that is left": 0.0}}, "trials_in_r²SCAN": [{"kick_eV": 12.48, "outcome": "O comes clear, but would fall back", "after_fs": 81, "steps_calculated": 71, "highest_rise_Å": 4.79, "kinetic_energy_along_the_normal_eV": 0.88, "binding_that_remains_eV": 0.85, "spare_eV": -0.04, "gained_by_changes_of_spin_state_eV": 0.04, "drift_of_the_total_energy_%_of_the_kick": 0.6}, {"kick_eV": 13.17, "outcome": "O leaves", "after_fs": 70, "steps_calculated": 82, "highest_rise_Å": 4.76, "kinetic_energy_along_the_normal_eV": 1.6, "binding_that_remains_eV": 0.85, "spare_eV": 0.68, "drift_of_the_total_energy_%_of_the_kick": 0.5}, {"kick_eV": 15.02, "outcome": "O leaves", "after_fs": 56, "steps_calculated": 82, "highest_rise_Å": 4.71, "kinetic_energy_along_the_normal_eV": 3.41, "binding_that_remains_eV": 0.92, "spare_eV": 2.41, "drift_of_the_total_energy_%_of_the_kick": 0.5}], "the_slowest_flight_that_left": {"about": "In r²SCAN, after the kick of 13.17 eV. The rise, the kinetic energy and the pull are along the normal, for the centre of mass of the kicked atoms with any ligands that hung on them, less any that have broken away. Their moment is that within the PAW spheres, which hold only part of it.", "columns": ["fs", "rise_Å", "kinetic_energy_eV", "the_cell's_potential_energy_eV", "pull_back_eV_per_Å", "moment_μB"], "rows": [[5.06, 0.57, 10.01, 1.14, 2.39, 0.0], [9.69, 1.06, 8.59, 2.92, 3.39, 0.0], [14.81, 1.55, 6.77, 4.75, 3.92, 0.0], [20.61, 2.04, 5.11, 6.21, 2.93, 0.57], [27.19, 2.52, 3.88, 7.41, 2.2, 0.69], [35.82, 3.07, 2.9, 8.6, 1.6, 0.72], [43.91, 3.53, 2.37, 8.99, 1.05, 1.01], [54.09, 4.04, 1.93, 9.31, 0.66, 1.08], [64.94, 4.54, 1.67, 9.86, 0.39, 1.15]], "hardest_pull_eV_per_Å": 3.96, "at_a_rise_of_Å": 1.64, "as_O_comes_clear": {"angle_from_the_normal_deg": 38, "kinetic_energy_of_its_sideways_motion_eV": 0.96, "kinetic_energy_of_the_slab_eV": 0.62, "largest_move_of_an_atom_of_the_slab_Å": 0.59}}, "least_energy_of_a_particle_that_could_give_the_kick": {"about": "By the kinematics of one elastic head-on collision, from the r²SCAN threshold. They hold only for one direct hit from behind the atom, as by an electron that has crossed a thin foil, and aren't thresholds for a plasma's ions.", "an_ion_eV": {"He": 19.6, "Ne": 12.7, "Ar": 15.3, "Kr": 23.2, "Xe": 32.3}, "an_electron_keV": 84.3}, "tests_of_the_method": {"The frozen removal energy in r²SCAN on a shifted 2×2 mesh": {"eV": 9.61, "difference_eV": 0.1, "difference_%": 1.1}}, "structure": {"about": "In Å, with atoms counted from 0.", "cell": [[11.866, 0.0, 0.0], [0.0, 11.866, 0.0], [0.0, 0.0, 18.2]], "symbols": ["Mg", "Mg", "Mg", "Mg", "Mg", "Mg", "Mg", "Mg", "Mg", "Mg", "Mg", "Mg", "Mg", "Mg", "Mg", "Mg", "O", "O", "O", "O", "O", "O", "O", "O", "O", "O", "O", "O", "O", "O", "O", "O", "Mg", "Mg", "Mg", "Mg", "Mg", "Mg", "Mg", "Mg", "Mg", "Mg", "Mg", "Mg", "Mg", "Mg", "Mg", "Mg", "O", "O", "O", "O", "O", "O", "O", "O", "O", "O", "O", "O", "O", "O", "O", "O", "Mg", "Mg", "Mg", "Mg", "Mg", "Mg", "Mg", "Mg", "Mg", "Mg", "Mg", "Mg", "Mg", "Mg", "Mg", "Mg", "O", "O", "O", "O", "O", "O", "O", "O", "O", "O", "O", "O", "O", "O", "O", "O"], "positions": [[11.847, 11.859, 2.04], [11.847, 2.96, 2.04], [11.847, 5.926, 2.04], [11.847, 8.892, 2.04], [2.948, 11.859, 2.04], [2.948, 2.96, 2.04], [2.948, 5.926, 2.04], [2.948, 8.892, 2.04], [5.915, 11.859, 2.04], [5.915, 2.96, 2.04], [5.915, 5.926, 2.04], [5.915, 8.892, 2.04], [8.881, 11.859, 2.04], [8.881, 2.96, 2.04], [8.881, 5.926, 2.04], [8.881, 8.892, 2.04], [1.464, 1.476, 2.0], [1.464, 4.442, 2.0], [1.464, 7.408, 2.0], [1.464, 10.375, 2.0], [4.431, 1.476, 2.0], [4.431, 4.442, 2.0], [4.431, 7.408, 2.0], [4.431, 10.375, 2.0], [7.397, 1.476, 2.0], [7.397, 4.442, 2.0], [7.397, 7.408, 2.0], [7.397, 10.375, 2.0], [10.364, 1.476, 2.0], [10.364, 4.442, 2.0], [10.364, 7.408, 2.0], [10.364, 10.375, 2.0], [1.465, 1.476, 4.121], [1.465, 4.442, 4.121], [1.465, 7.409, 4.121], [1.465, 10.375, 4.121], [4.431, 1.476, 4.121], [4.431, 4.442, 4.121], [4.431, 7.409, 4.121], [4.431, 10.375, 4.121], [7.397, 1.476, 4.121], [7.397, 4.442, 4.121], [7.397, 7.409, 4.121], [7.397, 10.375, 4.121], [10.364, 1.476, 4.121], [10.364, 4.442, 4.121], [10.364, 7.409, 4.121], [10.364, 10.375, 4.121], [11.847, 11.858, 4.121], [11.847, 2.959, 4.121], [11.847, 5.925, 4.121], [11.847, 8.892, 4.121], [2.948, 11.858, 4.121], [2.948, 2.959, 4.121], [2.948, 5.925, 4.121], [2.948, 8.892, 4.121], [5.914, 11.858, 4.121], [5.914, 2.959, 4.121], [5.914, 5.926, 4.121], [5.914, 8.892, 4.121], [8.881, 11.858, 4.121], [8.881, 2.959, 4.121], [8.881, 5.926, 4.121], [8.881, 8.892, 4.121], [11.847, 11.858, 6.2], [11.847, 2.959, 6.2], [11.847, 5.925, 6.2], [11.847, 8.892, 6.2], [2.948, 11.858, 6.2], [2.948, 2.959, 6.2], [2.948, 5.925, 6.2], [2.948, 8.892, 6.2], [5.914, 11.858, 6.2], [5.914, 2.959, 6.2], [5.914, 5.925, 6.2], [5.914, 8.892, 6.2], [8.881, 11.858, 6.2], [8.881, 2.959, 6.2], [8.881, 5.925, 6.2], [8.881, 8.892, 6.2], [1.465, 1.476, 6.241], [1.465, 4.442, 6.241], [1.465, 7.408, 6.242], [1.465, 10.375, 6.241], [4.431, 1.476, 6.242], [4.431, 4.442, 6.242], [4.431, 7.409, 6.241], [4.431, 10.375, 6.242], [7.397, 1.476, 6.242], [7.397, 4.442, 6.242], [7.398, 7.409, 6.242], [7.397, 10.375, 6.242], [10.364, 1.476, 6.242], [10.364, 4.442, 6.242], [10.364, 7.409, 6.242], [10.364, 10.375, 6.241]], "held_atoms": [0, 1, 2, 3, 4, 5, 6, 7, 8, 9, 10, 11, 12, 13, 14, 15, 16, 17, 18, 19, 20, 21, 22, 23, 24, 25, 26, 27, 28, 29, 30, 31], "kicked_atoms": [80], "direction_of_the_kick": [-0.422, 0.013, 0.906], "moves_of_over_0.2_Å_by_the_end_of_the_trial_at_13.17_eV": {"Mg 64": [-0.23, -0.1, 0.5], "Mg 65": [-0.24, 0.1, 0.53], "Mg 68": [0.12, -0.16, 0.08], "Mg 69": [0.12, 0.16, 0.08], "O 80": [-2.62, 0.08, 4.76], "O 92": [0.0, 0.0, 0.22]}}, "run_times": ["r²SCAN relaxation in VASP (96 atoms): 260 s on 16 vCPUs (AMD EPYC).", "single point in VASP (r²SCAN), 7 runs (95 to 96 atoms): 130 to 777 s each on 16 vCPUs (AMD EPYC, Intel Xeon).", "single points of a free atom or molecule in VASP, in several spin states (r²SCAN) (1 atoms): 37 s on 16 vCPUs (AMD EPYC).", "a leg of a r²SCAN trajectory in VASP, 7 runs (96 atoms): 2,800 to 4,846 s each on 16 vCPUs (AMD EPYC, Intel Xeon).", "single points in VASP (r²SCAN, r²SCAN+rVV10, PBEsol, RPBE), 2 runs (95 to 96 atoms): 174 to 852 s each on 16 vCPUs (AMD EPYC, Intel Xeon).", "single points of a free atom or molecule in VASP, in several spin states (r²SCAN, r²SCAN+rVV10, PBEsol, RPBE) (1 atoms): 45 s on 16 vCPUs (AMD EPYC).", "r²SCAN single point in VASP, with Bader's charges by critic2 (96 atoms): 119 s on 16 vCPUs (AMD EPYC).", "single points in VASP (r²SCAN, HSE06), 2 runs (95 to 96 atoms): 266 to 314 s each on 16 vCPUs (AMD EPYC).", "single points of a free atom or molecule in VASP, in several spin states (r²SCAN, HSE06) (1 atoms): 55 s on 16 vCPUs (AMD EPYC)."]}